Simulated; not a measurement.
{"formula": "YMo6Te8", "space_group": "R-3", "property": "optical response and colour of a metal", "method": {"name": "r²SCAN+rVV10", "program": "dft", "known_error": "In our tests on 21 metals, its reflectance near 633 nm missed the measured one by 4 percentage points in the median, but by 19 to 28 in copper, TiN and AuAl₂, and in an earlier test by 38 in VN."}, "notes": ["The spectrum is that of independent particles, without local fields or spin–orbit coupling. The free electrons' damping isn't calculated, but taken as 0.1 eV. The transitions between bands are smeared by 0.1 eV, and their lifetimes, which would smooth peaks and dips, are left out.", "A reflectance is a flat surface's at normal incidence, and the colour is that of its mirror reflection in daylight. They and ε are means over polarisations. The film is free-standing and has that mean ε, and the sunlight is AM1.5G. The sphere is far smaller than the wavelength, and a value for a range is a mean over photon energy.", "The lowest plasmon is taken as the first energy at which ε₁ rises through zero with an ε₂ under 2, or under 5 if that zero is sharp. The strongest peak of energy loss can lie far higher. Over 8 eV ε₁ often grazes zero, so the plasmon can be many eV wide, and another zero could have counted. Its energy hasn't been tested against measurement."], "structure": {"cell": {"a": 10.045, "c": 12.57}, "sites": [["Y", "3a", 0, 0, 0], ["Mo", "18f", 0.0135, 0.161, 0.4111], ["Te", "6c", 0, 0, 0.2363], ["Te", "18f", 0.0075, 0.6368, 0.749]], "relaxed_in": "r²SCAN+rVV10", "starting_structure": "a guess, made by putting other elements into another crystal's structure, and relaxing or resizing it with learned potentials"}, "values": {"unscreened_plasma_energy_of_free_electrons_eV": 1.31, "least_unscreened_plasma_energy_over_polarisations_eV": 1.16, "polarisation_of_plasmon_and_onset": "along c", "lowest_plasmon_eV": 19.57, "interband_onset_eV": null, "reflectance_percent": {"450 nm": 45, "550 nm": 45, "633 nm": 43, "650 nm": 43}, "permittivity_at_633_nm": {"ε1": 17, "ε2": 12}, "interband_ε2": {"0.5 eV": 9.8, "0.75 eV": 6.2, "1 eV": 7.5, "1.25 eV": 8.5, "1.5 eV": 8.6, "2 eV": 12, "3 eV": 18, "5 eV": 9.7}, "colour_CIELAB": {"L*": 73, "a*": -2, "b*": 0, "C*": 2}, "sunlight_absorbed_by_an_opaque_piece_percent": 57, "daylight_through_a_10_nm_film_percent": 25, "width_of_hyperbolic_range_eV": 0.0, "absorption_of_a_small_sphere_in_water_um2_per_um3": {"400 to 700 nm": 6.9, "700 to 1350 nm": 2.3}, "mean_interband_ε2_from_800_to_2500_nm": 7.8}, "ground_state": {"method": "r²SCAN+rVV10", "program": "dft", "energy_above_hull_meV_per_atom": 45, "magnetic_order": "none"}, "notes_on_the_results": {"notes": ["The free electrons' plasma energy is 1.31 eV (1.2 across c and 1.6 along c). The plasmon is given for light polarised along c, where the crystal conducts best. That polarisation's ε₁ first rises through zero at 0.31 eV, but with an ε₂ of 14 that is too damped to count as a plasmon. The lowest zero that is sharp, or has little loss, is the plasmon at 19.57 eV.", "Up to 8 eV, the mean ε₂ of the transitions between bands has a local peak of 22 at 3.3 eV. For light polarised along c, the ε₂ of the transitions between bands is already over 1 at 0.3 eV, the lowest energy that is looked at, so no onset is given. A clear window, in which it stays under 1 just above the plasmon, is looked for only where the plasmon lies under 5 eV.", "At 633 nm, depending on the polarisation, it reflects 42% across c and 45% along c, a contrast of 3 points.", "The absorption of a small sphere of it in water has no strong, clear peak between 0.5 and 5 eV, but rises to 55 μm² per μm³ by 5 eV. The sphere's plasmon needs ε₁ near −3.5 and a small ε₂.", "From 3.80 eV to 3.89 eV, ε₁ is negative for one polarisation and positive for another. But to count as hyperbolic it has to be larger in size than ε₂ in both, and no such range is 0.05 eV wide. Within that stretch it comes nearest at 3.87 eV, where ε is 0.39 + 20i across c and −0.31 + 20i along c.", "The remaining notes are on the crystal's structure and ground state.", "The ground state's Fermi level lies about 0.2 eV below a gap of about 0.5 eV, with 1 hole between them for every 15 atoms."]}, "run_times": {"this_property": ["r²SCAN+rVV10 single point with independent-particle optics (15 atoms, 196 k-points, 98-point k-mesh for the optics, 249 bands, k·p interpolation between the k-points): 72 s on 16 vCPUs (Intel Xeon)."]}}